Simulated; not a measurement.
{"formula": "Nd3Cu4Sn4", "space_group": "Immm", "property": "plasma frequency and Fermi velocity", "method": {"name": "r²SCAN", "program": "Our DFT code and BoltzTraP2 26.3.1", "known_error": "In our tests on 28 metals, its plasma frequencies missed the measured ones by 13% in the median and were mostly too high, most of all in the magnets Fe and FeSn, at 1.7 and 2.6 times the measured."}, "notes": ["BoltzTraP2 interpolated the bands from 1173 irreducible k-points. The sums over the Fermi surface are at 300 K, without spin–orbit coupling. The plasma frequency is Drude's, unscreened. All electrons are taken to have one mean free path λ, which isn't calculated. Correlations that make electrons heavier are left out.", "The remaining notes are on the crystal's structure and ground state.", "Nd is calculated as trivalent, with its 4f electrons held in the core, so their moment and levels are left out. Its PAW file is pslibrary's, regenerated with an added f projector that was set by agreement with VASP.", "The ground state's values with spin–orbit coupling are our DFT code's without it, plus the changes that VASP finds in r²SCAN, since our DFT code can't add it with our PAW files that hold 4f electrons in the core."], "structure": {"cell": {"a": 4.563, "b": 7.005, "c": 15.002}, "sites": [["Nd", "2a", 0, 0, 0], ["Nd", "4j", 0.5, 0, 0.3661], ["Cu", "8l", 0, 0.3182, 0.3325], ["Sn", "4h", 0, 0.1998, 0.5], ["Sn", "4i", 0, 0, 0.2162]], "relaxed_in": "r²SCAN", "starting_structure": "a calculated one from the Materials Project"}, "values": {"plasma_frequency_eV": 2.99, "rms_fermi_velocity_1e5_m_per_s": 6.13, "resistivity_times_mean_free_path_1e-16_ohm_m2": 35.4, "lowest_plasma_frequency_eV": 2.44, "highest_plasma_frequency_eV": 3.66, "resistivity_times_mean_free_path_along_best_axis_1e-16_ohm_m2": 24.6, "resistivity_times_mean_free_path_along_worst_axis_1e-16_ohm_m2": 51.5}, "ground_state": {"method": "r²SCAN", "program": "our DFT code", "energy_above_hull_meV_per_atom": 0, "magnetic_order_without_4f_moments": "none"}, "notes_on_the_results": {"notes": ["The plasma frequency is 3.66 eV along a, 2.74 along b and 2.44 along c, with a root mean square of 2.99. On their own k-mesh, these sums have 0.20 states per eV and atom at the Fermi level.", "The resistivity times λ is 24.6 × 10⁻¹⁶ Ω m² along a, 40.3 along b and 51.5 along c, with a harmonic mean of 35.4."]}, "run_times": {"this_property": ["Our DFT code, r²SCAN single point with band energies, 7 runs (11 atoms, 192 k-points): from 12 s (bands at 65 k-points) to 45 s (bands at 1,173 k-points) on 16 vCPUs (AMD EPYC), summing to 2.8 min.", "BoltzTraP2, band interpolation and Boltzmann transport, 4 runs (11 atoms, 4 bands): from 5 s (65 irreducible k-points) to 8 s (1,173 irreducible k-points) on 4 vCPUs (AMD EPYC), summing to 24 s.", "Together these used 46 vCPU-minutes."]}}